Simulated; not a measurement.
{"formula": "Mg3Mn4S8", "space_group": "C2/m", "property": "phonon spectrum", "method": {"name": "harmonic phonons by finite displacements in r²SCAN", "program": "Our DFT code for the forces and phonopy 4.13 for the interpolation, with our own scripts for the force constants and sums", "known_error": "In our tests of r²SCAN, 11 of 136 crystals with a measured structure had an imaginary mode, and in 7 crystals whose lowest mode was at 20i to 73i cm⁻¹, VASP's lay within 9 cm⁻¹ of it."}, "notes": ["The force constants are from frozen waves at 6 distinct wavevectors, on a superlattice that is at least 14 Å across.", "The electrons are smeared by 0.15 eV, which weakens any anomaly that comes from the Fermi surface.", "The zone's boundary is listed only where a wave doubles the cell.", "The forces are those of its calculated ferrimagnetic order at 0 K.", "The k-points can move a metal's low modes far: in our tests a denser mesh raised one by half in one metal, and made a large imaginary one real in another.", "The dispersion's lines are in the reciprocal axes of the conventional cell, and run from Γ up to the wave that doubles the primitive cell. A point with * is interpolated, which is least sure for the lowest branches, and can make a real mode imaginary.", "A negative frequency is an imaginary one.", "Wavevectors q are in the reciprocal axes of the conventional cell. After ≡ comes the shortest equivalent one.", "The remaining notes are on the crystal's structure and ground state.", "Without a U, r²SCAN can turn an insulating sulfide or selenide with moments into a metal, as r²SCAN did GaV₄S₈ in our tests, though most such metals had no gap in HSE06 either.", "r²SCAN can give a metal moments that are too large, or that the real one lacks, and can choose the wrong order."], "caution": "Some of these results are doubtful; see the notes after them.", "values": {"has_imaginary_modes": true, "most_imaginary_frequency_cm-1": -73, "most_imaginary_at": "q = (1, 0, 1/2)", "highest_frequency_cm-1": 346, "optical_frequencies_at_gamma_cm-1": [88, 92, 93, 111, 112, 122, 128, 144, 146, 148, 148, 153, 154, 158, 158, 168, 185, 191, 200, 200, 203, 207, 212, 224, 227, 239, 240, 248, 251, 271, 273, 276, 282, 296, 303, 311, 312, 313, 316, 317, 322, 332], "frequencies_at_zone_boundary_cm-1": {"q = (1, 0, 1/2)": [-73, 77, 78, 99, 100, 109, 109, 115, 117, 124, 131, 142, 154, 156, 158, 161, 170, 181, 194, 197, 205, 210, 212, 213, 226, 228, 228, 237, 241, 247, 249, 252, 257, 264, 277, 279, 287, 287, 291, 301, 304, 306, 306, 307, 322], "q = (1, 0, 0) ≡ (0, 1, 0)": [-58, 79, 83, 84, 92, 105, 116, 120, 122, 128, 134, 135, 154, 155, 160, 164, 165, 177, 186, 204, 204, 212, 214, 214, 214, 216, 226, 234, 248, 249, 257, 265, 267, 269, 278, 281, 283, 283, 284, 291, 293, 306, 307, 319, 322], "q = (1/2, 1/2, 0)": [77, 80, 89, 103, 108, 113, 114, 115, 123, 125, 132, 140, 143, 147, 153, 176, 177, 182, 188, 195, 196, 199, 202, 202, 206, 218, 219, 228, 233, 239, 252, 258, 260, 262, 268, 273, 275, 279, 288, 293, 296, 305, 325, 334, 342], "q = (0, 0, 1/2)": [78, 83, 84, 87, 95, 114, 121, 122, 125, 132, 135, 149, 158, 159, 161, 162, 165, 169, 181, 196, 200, 203, 210, 214, 220, 231, 240, 243, 245, 248, 256, 263, 263, 265, 267, 269, 283, 286, 295, 298, 302, 303, 313, 316, 324], "q = (1/2, 1/2, 1/2)": [79, 79, 82, 89, 105, 109, 116, 124, 127, 128, 135, 142, 144, 148, 169, 176, 178, 181, 183, 188, 190, 192, 203, 211, 212, 216, 217, 222, 224, 241, 249, 258, 259, 263, 266, 274, 284, 285, 286, 291, 305, 305, 316, 335, 344]}, "dispersion_cm-1": {"(ζ, 0, 0)": {"ζ = 0": [0, 0, 0, 88, 92, 93, 111, 112, 122, 128, 144, 146, 148, 148, 153, 154, 158, 158, 168, 185, 191, 200, 200, 203, 207, 212, 224, 227, 239, 240, 248, 251, 271, 273, 276, 282, 296, 303, 311, 312, 313, 316, 317, 322, 332], "ζ = 1/2*": [73, 75, 97, 98, 102, 113, 114, 121, 124, 126, 131, 134, 140, 149, 159, 169, 170, 177, 190, 194, 195, 200, 203, 211, 218, 220, 230, 238, 238, 247, 249, 256, 261, 262, 271, 275, 278, 281, 284, 290, 307, 314, 321, 330, 333], "ζ = 1": [-58, 79, 83, 84, 92, 105, 116, 120, 122, 128, 134, 135, 154, 155, 160, 164, 165, 177, 186, 204, 204, 212, 214, 214, 214, 216, 226, 234, 248, 249, 257, 265, 267, 269, 278, 281, 283, 283, 284, 291, 293, 306, 307, 319, 322]}, "(0, ζ, 0)": {"ζ = 0": [0, 0, 0, 88, 92, 93, 111, 112, 122, 128, 144, 146, 148, 148, 153, 154, 158, 158, 168, 185, 191, 200, 200, 203, 207, 212, 224, 227, 239, 240, 248, 251, 271, 273, 276, 282, 296, 303, 311, 312, 313, 316, 317, 322, 332], "ζ = 1/2*": [48, 53, 84, 87, 93, 94, 114, 118, 121, 128, 133, 144, 147, 147, 151, 153, 168, 173, 176, 184, 192, 192, 202, 212, 215, 217, 218, 223, 235, 239, 254, 255, 263, 271, 278, 281, 286, 291, 294, 301, 302, 310, 312, 326, 339], "ζ = 1": [-58, 79, 83, 84, 92, 105, 116, 120, 122, 128, 134, 135, 154, 155, 160, 164, 165, 177, 186, 204, 204, 212, 214, 214, 214, 216, 226, 234, 248, 249, 257, 265, 267, 269, 278, 281, 283, 283, 284, 291, 293, 306, 307, 319, 322]}, "(0, 0, ζ)": {"ζ = 0": [0, 0, 0, 88, 92, 93, 111, 112, 122, 128, 144, 146, 148, 148, 153, 154, 158, 158, 168, 185, 191, 200, 200, 203, 207, 212, 224, 227, 239, 240, 248, 251, 271, 273, 276, 282, 296, 303, 311, 312, 313, 316, 317, 322, 332], "ζ = 1/4*": [53, 54, 88, 92, 95, 105, 117, 121, 127, 131, 136, 145, 147, 151, 154, 155, 170, 175, 186, 193, 196, 197, 200, 200, 208, 215, 225, 237, 240, 242, 253, 263, 269, 272, 274, 275, 278, 279, 302, 305, 312, 316, 320, 324, 329], "ζ = 1/2": [78, 83, 84, 87, 95, 114, 121, 122, 125, 132, 135, 149, 158, 159, 161, 162, 165, 169, 181, 196, 200, 203, 210, 214, 220, 231, 240, 243, 245, 248, 256, 263, 263, 265, 267, 269, 283, 286, 295, 298, 302, 303, 313, 316, 324]}}, "density_of_states": {"bin_width_cm-1": 20, "percent_of_modes": [0, 0, 1, 2, 6, 9, 7, 8, 7, 7, 9, 9, 7, 9, 8, 7, 4, 1], "percent_imaginary": 0.3}, "mean_frequency_cm-1": null, "zero_point_energy_meV_per_atom": null, "vibrational_entropy_J_per_K_mol_atoms": null, "isochoric_heat_capacity_J_per_K_mol_atoms": null}, "structure": {"cell": {"a": 10.265, "b": 10.258, "c": 7.263, "beta": 134.92}, "sites": [["Mg", "2a", 0, 0, 0], ["Mg", "4e", 0.25, 0.25, 0], ["Mn", "2b", 0, 0.5, 0], ["Mn", "2d", 0, 0.5, 0.5], ["Mn", "4f", 0.25, 0.25, 0.5], ["S", "4g", 0, 0.2501, 0], ["S", "4h", 0, 0.2603, 0.5], ["S", "4i", 0.2609, 0, 0.4998], ["S", "4i", 0.2678, 0, 0.0342]], "relaxed_in": "r²SCAN", "starting_structure": "a calculated one from the Alexandria database"}, "ground_state": {"method": "r²SCAN", "program": "our DFT code", "energy_above_hull_meV_per_atom": 34, "magnetic_order": "ferrimagnetic", "kind_of_order_is_decided_in_this_method": false}, "notes_on_the_results": {"notes": ["The imaginary modes weren't calculated again with more k-points, although too few can make one where the bands are steep.", "There are imaginary modes at 2 of the 6 wavevectors that were calculated. The lowest calculated mode is 73i cm⁻¹ at q = (1, 0, 1/2). It has 77% of its kinetic energy on S and 23% on Mn. S moves furthest. So in r²SCAN the crystal would distort at 0 K, but that functional can invent such a mode in a magnetic metal. In our test it gave a stable ferromagnet (hcp Co) a mode of about 250i cm⁻¹ in two codes, where PBEsol has a real one at 266 cm⁻¹.", "The sums over the modes don't count as values, since they need every mode to be real. With every imaginary mode, which is 0.3% of all, taken as a real one of the same size, the sums over the zone give a mean frequency of 203 cm⁻¹, a zero-point energy of 37.7 meV per atom, and at 298 K an entropy of 28.7 and a heat capacity of 22.8 J/(K·mol of atoms).", "The remaining notes are on the crystal's structure and ground state.", "The magnetic order is undecided, since the lowest states are too close to rank with confidence."]}, "run_times": {"this_property": ["Our DFT code, r²SCAN single point, 131 runs (spin-polarised): from 23 s (15 atoms, 192 k-points) to 2.7 min (30 atoms, 96 k-points) on 16 vCPUs (AMD EPYC), summing to 2.6 h.", "phonopy, phonon spectrum and thermal properties from given force constants (15 atoms): 3 s on 4 vCPUs (AMD EPYC).", "phonopy, phonon density of states from given force constants (15 atoms): 2 s on 4 vCPUs (AMD EPYC).", "phonopy, phonon dispersion from given force constants (15 atoms): 2 s on 4 vCPUs (AMD EPYC).", "Together these used 41 vCPU-hours."]}}